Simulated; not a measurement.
{"formula": "ScCu", "space_group": "Pnma", "property": "relaxed structure and formation energy", "method": {"name": "r²SCAN", "program": "dft", "known_error": "On alloys and other crystals with few anions or none in our tests, it missed measured formation enthalpies by 0.05 eV per atom and volumes by 1.5% on average. Its competing phases and elements may have used any of our builds. Put on one zero, their energies agreed within 0.13 meV per atom in nine of ten, but about one magnetic run in fifty ended in another state."}, "notes": ["A learned potential took the relaxation's first steps, and DFT finished it. No distortion of lower symmetry was looked for, except any that an order of spins or orbitals brings, so the crystal may be unstable against one.", "The hull is built from a list of measured and predicted phases of these elements, in the same method. Most of those were relaxed by a learned potential and then loosely by DFT, which in a few left the potential's cell as it was.", "In our tests the cohesive energies of 22 transition metals missed by 0.4 eV per atom on average, and a compound carries its elements' errors in proportion.", "The states at the Fermi level are averaged over about 0.1 eV.", "The formation energy is relative to hcp Sc (ferromagnetic in r²SCAN, unlike the real metal; the moments lower that metal by about 40 meV per Sc atom) and fcc Cu."], "structure": {"cell": {"a": 6.532, "b": 4.316, "c": 5.002}, "sites": [["Sc", "4c", 0.1863, 0.25, 0.1525], ["Cu", "4c", 0.0293, 0.25, 0.6413]], "relaxed_in": "r²SCAN", "before_relaxation": {"source": "a calculated one from the Alexandria database", "space_group": "Pnma", "cell": {"a": 6.538, "b": 4.343, "c": 5.059}, "sites": [["Sc", "4c", 0.1865, 0.25, 0.1522], ["Cu", "4c", 0.0308, 0.25, 0.6426]]}}, "values": {"formation_energy_eV_per_atom": -0.244, "energy_above_hull_meV_per_atom": 26, "cohesive_energy_eV_per_atom": 4.21, "band_gap_eV": 0.0, "states_at_fermi_level_per_eV_per_atom": 0.76, "unenhanced_sommerfeld_coefficient_mJ_per_K2_per_mol_of_atoms": 1.78, "density_g_per_cm3": 5.11, "volume_Å3_per_atom": 17.63, "magnetic_order": "none", "dimensions_of_bonding": 3, "is_polar": false, "nearest_neighbours_Å": {"Cu–Cu": 2.61, "Sc–Cu": 2.65}, "neighbours": {"Sc": "7 Cu at 2.65 to 2.85 Å and 8 Sc (6 at 3.41 and 2 at 3.59 Å)", "Cu": "2 Cu at 2.61 Å and 7 Sc at 2.65 to 2.85 Å"}, "lowest_mixture_of_other_formulas": [{"formula": "Sc7Cu10", "space_group": "Cmce", "share_of_atoms": 0.654, "formation_energy_eV_per_atom": -0.248, "structure_is_by_analogy": true}, {"formula": "Sc2Cu", "space_group": "Pnma", "share_of_atoms": 0.346, "formation_energy_eV_per_atom": -0.205, "structure_is_by_analogy": true}], "energy_above_that_mixture_meV_per_atom": -11}, "measured": ["Measured on ScCu (CsCl type, Pm-3m): band gap 0 eV (a metal, no gap).", "Measured on ScCu (Pm-3m): volume 17.26 Å³/atom (diffraction)."], "notes_on_the_results": {"notes": ["The crystal lies 26 meV per atom above another structure of this formula, a measured one (COD 1523972) in space group Pm-3m. That structure has a formation energy of −0.270 eV per atom and 16.9 Å³ per atom, and is listed with 2 atoms in its primitive cell. On its own mesh of k-points, that structure's gap is zero in r²SCAN.", "No lower state came from starting with parallel or opposed spins."]}, "run_times": {"relaxation_and_ground_state": ["The learned potential PET-MAD, first guess at the structure, which DFT may not use (8 atoms): 9 s on 4 vCPUs (AMD EPYC).", "r²SCAN single point, 10 runs (8 atoms): from 9 s (240 k-points, light settings) to 51 s (240 k-points, spin-polarised, light settings) on 4 vCPUs (Intel Xeon), summing to 4.3 min.", "r²SCAN single point, 2 runs (16 atoms, 120 k-points, spin-polarised, light settings): 23 to 26 s each on 16 vCPUs (Intel Xeon).", "r²SCAN relaxation (8 atoms, 240 k-points, 5 steps): 15 s on 16 vCPUs (Intel Xeon).", "r²SCAN single point with band energies (8 atoms, 320 k-points, bands at 270 k-points): 14 s on 16 vCPUs (Intel Xeon).", "Together these used 39 vCPU-minutes."]}}